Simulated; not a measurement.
{"formula": "K5AuP2", "space_group": "P6_3/mmc", "property": "point defect", "of": {"defect": "P vacancy"}, "method": {"name": "DD-RSH-CAM supercell at one k-point, with the atoms held where r²SCAN+rVV10 left them after a search in PBEsol, and corrected for its size", "program": "VASP 6.6.1, with our DFT code for the band gap and the permittivities, and pydefect 0.10.1 for the correction", "known_error": "Seven anion vacancies' levels were 0.2 eV from measured ones on average."}, "notes": ["Charges from +3 to −3 were calculated, in a supercell of 48 atoms whose images lie 9.7 Å apart. There, at one mean-value k-point, away from Γ, VASP relaxed 16 defect structures with PBEsol, and then, with r²SCAN+rVV10, the best at each charge that the defect held. A relaxation stops, often at its first step in the second functional, once it is predicted to gain under 4 meV more in the first or 8 meV in the second, and that gain is counted. One that runs out of steps may have up to 50 meV left. The size correction (after Kumagai and Oba) uses a static permittivity of 7.5 to 19.8 by axis."], "caution": "The crystal's structure or ground state is in some doubt; see the notes after the results.", "values": {"host_band_gap_eV": 1.69, "stable_charges": [1, 0], "transition_levels": [{"charges": "+1/0", "above_valence_band_eV": 1.49, "below_conduction_band_eV": 0.2}]}, "structure": {"cell": {"a": 5.597, "c": 18.645}, "sites": [["K", "2c", "1/3", "2/3", 0.25], ["K", "4e", 0, 0, 0.1466], ["K", "4f", "1/3", "2/3", 0.049], ["Au", "2d", "1/3", "2/3", 0.75], ["P", "4f", "1/3", "2/3", 0.6221]], "relaxed_in": "r²SCAN+rVV10", "starting_structure": "a measured one from the Crystallography Open Database"}, "ground_state": {"method": "r²SCAN+rVV10", "program": "our DFT code", "energy_above_hull_meV_per_atom": 0, "magnetic_order": "none"}, "notes_on_the_results": {"notes": ["VASP then ran DD-RSH-CAM on five of the defect's structures and on the perfect cell, with the atoms held. Those are the states that were stable in r²SCAN or might become so, and the hybrid hasn't tested any other charge. The valence-band top is the perfect cell's highest level, moved by r²SCAN's step from its k-point to the true top, and the gap of 1.7 eV is DD-RSH-CAM's by our DFT code. These values leave out spin–orbit coupling, which hardly changes the ground state's gap. DD-RSH-CAM's share of exact exchange falls from 100% at short range to 19% at long range, which is the inverse of the crystal's electronic permittivity, and is half way between at 0.4 Å. Where a band edge is made of d levels whose shell isn't full, DD-RSH-CAM's gap can be far too wide: by 1 to 3 eV in the monoxides from MnO to NiO (Liu et al., 2020, J. Phys.: Condens. Matter 32, 015502). In our tests it is 0.7 eV too wide in TiO₂, whose shell is empty, and in LiCoO₂, whose cobalt has no moment, it is 6.5 eV where HSE06 gives 4.2.", "As the Fermi level rises through the gap, the defect's charge goes from +1 to 0. (+1/0) lies 1.49 eV above the valence-band top and 0.20 eV below the conduction-band bottom. No negative state was found to be stable in the gap (though the crossing (0/−1) lies only 0.26 eV inside the conduction band).", "Counting from the valence-band top, the study from r²SCAN+rVV10's energies, in HSE06's gap of 1.2 eV, has (+1/0) at 1.11 eV. That puts (+1/0) 0.12 eV below HSE06's conduction-band bottom.", "At a charge of +1, its nearest Au (at first 2.38 Å away) moves about 0.3 Å inwards. At a charge of 0, with one unpaired electron and 44% of the atoms' spin on one Au, three K and one P, its nearest Au (at first 2.38 Å away) moves about 0.1 Å inwards.", "The remaining notes are on the crystal's structure and ground state.", "At its size, the gap in r²SCAN+rVV10 is typically 20 to 40% too narrow, by our tests, and can be under half the real one."]}, "run_times": {"this_property": ["Our DFT code, r²SCAN DFPT permittivity and Born charges with their ground state (16 atoms, 72 k-points, further k-points of its own for the field's response): 51 s on 16 vCPUs (AMD EPYC).", "Our DFT code, RPA@r²SCAN dielectric matrix at one q-point with its ground state (16 atoms, 4 k-points, 2,110 empty bands, 100 eV screening cutoff): 70 s on 16 vCPUs (AMD EPYC).", "Our DFT code, DD-RSH-CAM single point (16 atoms, 50 k-points): 93 s on 32 vCPUs (Intel Xeon).", "Our DFT code, DD-RSH-CAM's screened stand-in single point with band energies (16 atoms, 50 k-points, bands at 1 k-point): 2.0 min on 32 vCPUs (Intel Xeon).", "Our DFT code, r²SCAN single point, 2 runs (16 atoms): 14 s (32 k-points) and 22 s (98 k-points) on 4 vCPUs (AMD EPYC).", "Our DFT code, r²SCAN single point with band energies (16 atoms, 72 k-points, bands at 47 k-points): 10 s on 16 vCPUs (AMD EPYC).", "Our DFT code, r²SCAN single point with band energies (16 atoms, 72 k-points, bands at 8 k-points): 22 s on 4 vCPUs (AMD EPYC).", "Our DFT code, HSE06 single point with band energies (16 atoms, 50 k-points, bands at 1 k-point): 73 s on 32 vCPUs (AMD EPYC).", "Our DFT code, r²SCAN single point with band energies (16 atoms, 54 k-points, bands at 4 k-points): 12 s on 4 vCPUs (AMD EPYC).", "Our DFT code, r²SCAN DFPT Γ-point phonons, permittivity and Born charges with their ground state (16 atoms, 72 k-points, further k-points of its own for the field's response): 91 s on 16 vCPUs (AMD EPYC).", "Our DFT code, r²SCAN DFPT Γ-point phonons with their ground state (16 atoms, 243 k-points): 1.7 min on 16 vCPUs (AMD EPYC).", "pydefect, finite-size charge corrections, 24 runs: 2 to 3 s each on 4 vCPUs, summing to 58 s.", "Its runs, timed or not, include those on the perfect crystal, and the semilocal search for the defect's structures."]}}